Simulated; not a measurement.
{"formula": "BaCu2Zn2", "space_group": "C2/c", "property": "optical response and colour of a metal", "method": {"name": "r²SCAN", "program": "dft", "known_error": "In our tests on 21 metals, its reflectance near 633 nm missed the measured one by 4 percentage points in the median, but by 19 to 28 in copper, TiN and AuAl₂, and in an earlier test by 38 in VN."}, "notes": ["The spectrum is that of independent particles, without local fields or spin–orbit coupling. The free electrons' damping isn't calculated, but taken as 0.1 eV. The transitions between bands are smeared by 0.1 eV, and their lifetimes, which would smooth peaks and dips, are left out.", "A reflectance is a flat surface's at normal incidence, and the colour is that of its mirror reflection in daylight. They and ε are means over polarisations. The film is free-standing and has that mean ε, and the sunlight is AM1.5G. The sphere is far smaller than the wavelength, and a value for a range is a mean over photon energy.", "r²SCAN puts the filled d bands of Cu too high, so any transitions from them begin too low, in a true metal by some tenths of an eV.", "The lowest plasmon is taken as the first energy at which ε₁ rises through zero with an ε₂ under 2, or under 5 if that zero is sharp. The strongest peak of energy loss can lie far higher. Over 8 eV ε₁ often grazes zero, so the plasmon can be many eV wide, and another zero could have counted. Its energy hasn't been tested against measurement."], "structure": {"cell": {"a": 11.642, "b": 6.438, "c": 7.621, "beta": 131.97}, "sites": [["Ba", "4e", 0, 0.129, 0.25], ["Cu", "8f", 0.0872, 0.4039, 0.9869], ["Zn", "8f", 0.1955, 0.3378, 0.8016]], "relaxed_in": "r²SCAN", "starting_structure": "a calculated one from the Alexandria database"}, "values": {"unscreened_plasma_energy_of_free_electrons_eV": 3.66, "least_unscreened_plasma_energy_over_polarisations_eV": 3.49, "polarisation_of_plasmon_and_onset": "none, as they are those of the mean ε", "lowest_plasmon_eV": 10.15, "interband_onset_eV": null, "reflectance_percent": {"450 nm": 50, "550 nm": 57, "633 nm": 61, "650 nm": 62}, "permittivity_at_633_nm": {"ε1": -7.8, "ε2": 12}, "interband_ε2": {"0.5 eV": 89, "0.75 eV": 52, "1 eV": 31, "1.25 eV": 23, "1.5 eV": 20, "2 eV": 12, "3 eV": 8.6, "5 eV": 4.4}, "plasmonic_quality_−ε1/ε2_at_633_nm": 0.64, "colour_CIELAB": {"L*": 80, "a*": 3, "b*": 7, "C*": 7}, "sunlight_absorbed_by_an_opaque_piece_percent": 35, "daylight_through_a_10_nm_film_percent": 38, "width_of_hyperbolic_range_eV": 0.0, "absorption_of_a_small_sphere_in_water_um2_per_um3": {"400 to 700 nm": 26, "700 to 1350 nm": 5.6}, "mean_interband_ε2_from_800_to_2500_nm": 39}, "ground_state": {"method": "r²SCAN", "program": "dft", "energy_above_hull_meV_per_atom": 50, "magnetic_order": "none"}, "notes_on_the_results": {"notes": ["The free electrons' plasma energy is 3.66 eV (3.8 at 54° from a, 3.7 at 12° from c and 3.5 along b). With the transitions between bands, the lowest plasmon lies at 10.15 eV, where the mean ε₁ rises through zero and ε₂, with the free electrons' part, is 0.91.", "The mean ε₂ of the transitions between bands is already over 1 at 0.3 eV, the lowest energy that is looked at, so no onset is given. A clear window, in which it stays under 1 just above the plasmon, is looked for only where the plasmon lies under 5 eV.", "At 633 nm, by axis, ε is −12 + 15i at 28° from c, −6.6 + 9.0i at 14° from a and −4.6 + 12i along b. Depending on the polarisation, the reflectance runs from 55 to 68%, a contrast of 13 points.", "The absorption of a small sphere of it in water has no strong, clear peak between 0.5 and 5 eV, but rises to 104 μm² per μm³ by 5 eV. The sphere's plasmon needs ε₁ near −3.5 and a small ε₂."]}, "run_times": {"this_property": ["r²SCAN single point with independent-particle optics (10 atoms, 294 k-points, 144 bands, k·p interpolation between the k-points): 63 s on 16 vCPUs (AMD EPYC)."]}}